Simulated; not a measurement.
{"formula": "Sr2ZnPN", "space_group": "P2_1/m", "property": "band gap", "method": {"name": "HSE06, without phonons or spin–orbit coupling, but for the values that name the coupling", "program": "dft", "known_error": "In our tests on 150 semiconductors to which it gave 1 to 4 eV, HSE06 missed the measured gap by 0.3 eV on average, and was up to about 1 eV too narrow in ionic ones."}, "notes": ["HSE06's band edges were sought on its k-mesh, at points where the ground state's bands lie at or near their edges, and where its own levels pointed to a narrower gap. So a place that symmetry doesn't fix is usually taken from those bands, and is only rough.", "Coordinates of k are in the reciprocal axes of the conventional cell."], "structure": {"cell": {"a": 6.794, "b": 3.947, "c": 8.505, "beta": 108}, "sites": [["Sr", "2e", 0.1826, 0.25, 0.3794], ["Sr", "2e", 0.2042, 0.25, 0.966], ["Zn", "2e", 0.5281, 0.25, 0.7475], ["P", "2e", 0.6753, 0.25, 0.3003], ["N", "2e", 0.824, 0.25, 0.8264]], "relaxed_in": "r²SCAN", "starting_structure": "a calculated one from the Alexandria database"}, "values": {"band_gap_eV": 1.69, "gap_type": "indirect", "valence_top_at": "Γ", "conduction_bottom_at": "near k = (0.35, 0.5, −0.31)", "least_direct_gap_eV": 1.94, "least_direct_gap_at": "Γ", "band_gap_with_spin_orbit_eV": 1.68}, "ground_state": {"method": "r²SCAN", "program": "dft", "energy_above_hull_meV_per_atom": 0, "band_gap_eV": 1.2, "magnetic_order": "none"}, "notes_on_the_results": {"notes": ["The gap with spin–orbit coupling is HSE06's, less the 0.01 eV that the coupling takes from the gap in r²SCAN on this structure."]}, "run_times": {"this_property": ["HSE06 single point with band energies (10 atoms, 72 k-points, bands at 5 k-points): 24 s on 16 vCPUs (AMD EPYC).", "r²SCAN+SOC single point with band energies (10 atoms, 48 k-points, with a search for the band edges over many further k-points): 12 s on 16 vCPUs (AMD EPYC).", "Together these used 9.6 vCPU-minutes.", "Of these, the runs added for a study of the band edges with spin–orbit coupling (methods run: r²SCAN+SOC) used 3.2 vCPU-minutes.", "A calculation may also rest on runs that weren't added for it."]}}